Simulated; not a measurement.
{"formula": "RbLiUSe3", "space_group": "Cmcm", "property": "band gap", "method": {"name": "HSE06, without phonons or spin–orbit coupling", "program": "dft", "known_error": "We have no test on such magnets, and in our tests on four magnetic dioxides of actinides HSE06 missed the measured gap by 0.3 eV on average."}, "notes": ["Whether the gap is direct is judged in the zone of the magnetic cell, which is twice as large as the crystal's primitive cell and folds its bands.", "Spin–orbit coupling, which is left out, splits a partly filled f shell, and may change this gap markedly.", "The remaining notes are on the crystal's structure and ground state.", "A partly filled 5f shell has several states in r²SCAN, and a calculation can end in one that is up to 0.1 eV per atom above the lowest, with another gap and another ranking of the magnetic orders.", "The ground state's moments on uranium are the spins alone, without the orbital moments that spin–orbit coupling brings. The real moments on uranium, and their order, may be quite different, or they may vanish.", "r²SCAN puts the filled 5f levels of uranium too high and the empty ones too low, so the real gap may be much wider than r²SCAN's.", "r²SCAN+rVV10 can choose the wrong magnetic order, or give one to a crystal that really has none."], "caution": "The crystal's structure or ground state is in some doubt; see the notes after the results.", "values": {"band_gap_eV": 2.52, "gap_type": "indirect, but nearly direct", "least_direct_gap_eV": 2.55, "band_gap_with_spin_orbit_eV": null}, "structure": {"cell": {"a": 4.266, "b": 14.48, "c": 10.963}, "sites": [["Rb", "4c", 0, 0.2586, 0.25], ["Li", "4c", 0, 0.5383, 0.25], ["U", "4a", 0, 0, 0], ["Se", "4c", 0, 0.9452, 0.25], ["Se", "8f", 0, 0.3753, 0.5511]], "relaxed_in": "r²SCAN+rVV10", "starting_structure": "a calculated one from the Open Quantum Materials Database"}, "ground_state": {"method": "r²SCAN+rVV10", "program": "dft", "energy_above_hull_meV_per_atom": 0, "band_gap_eV": 0.79, "band_gap_with_spin_orbit_eV": 0.68, "magnetic_order": "antiferromagnetic"}, "notes_on_the_results": {"notes": ["HSE06 with spin–orbit coupling isn't set up here for magnets. The change that the coupling makes in r²SCAN+rVV10 would leave a gap of 2.41 eV, but what it does to this partly filled shell there needn't hold in HSE06.", "The remaining notes are on the crystal's structure and ground state.", "In its magnetic order, a distortion shifts atoms by up to 0.01 Å, which is averaged out in the structure that is given.", "The ground state's band edges weren't searched for again with spin–orbit coupling, so its gap with that may be too wide."]}, "run_times": {"this_property": ["HSE06 single point with band energies, with its SCF unconverged, 2 runs (24 atoms, 12 k-points, bands at 8 k-points, spin-polarised): 2.0 to 3.4 min each on 32 vCPUs (AMD EPYC).", "PBEsol+U single point, 2 runs (24 atoms, 4 k-points, spin-polarised): 38 s to 7.4 min each on 4 vCPUs (Intel Xeon).", "PBEsol+U search for the lowest filling of the orbitals (24 atoms, 4 k-points, spin-polarised, light settings): 8.2 min on 4 vCPUs (Intel Xeon).", "HSE06 single point with band energies (24 atoms, 12 k-points, bands at 8 k-points, spin-polarised): 21 min on 32 vCPUs (AMD EPYC).", "Together these used 15 vCPU-hours."]}}